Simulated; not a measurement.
{"formula": "KOH", "space_group": "P2_1/c", "property": "lattice thermal conductivity", "of": {"temperature_K": 300}, "method": {"name": "the phonons' Boltzmann equation with three-phonon, four-phonon and isotope scattering, and wave-like tunnelling between branches, on forces from r²SCAN", "program": "The DFT code, phono3py 4.13 and FourPhonon 1.3, with our own scripts for the force constants", "known_error": "In our tests near 300 K, some in PBEsol, crystals that were too anharmonic for this method or had imaginary modes came out at 0.3 to 4 times the measured value."}, "notes": ["Wavevectors q are in the reciprocal axes of the conventional cell.", "The remaining notes are on the crystal's structure and ground state.", "The gap in r²SCAN is typically 20 to 30% too narrow, by our tests."], "caution": "Some of these results are doubtful; see the notes after them.", "values": {"conductivity_W_per_m_K": null}, "structure": {"cell": {"a": 5.607, "b": 3.966, "c": 7.843, "beta": 110.81}, "sites": [["K", "4e", 0.2202, 0.2486, 0.4307], ["O", "4e", 0.2889, 0.7309, 0.1992], ["H", "4e", 0.4319, 0.6128, 0.733]], "relaxed_in": "r²SCAN", "starting_structure": "a measured one, of the deuterated compound, from the Crystallography Open Database"}, "ground_state": {"method": "r²SCAN", "program": "dft", "energy_above_hull_meV_per_atom": 0, "magnetic_order": "none"}, "notes_on_the_results": {"notes": ["The conductivity isn't settled, since the calculation gives its phonons a mean width of 13.2% of their frequencies, which is too wide for the method, whose limit is 8%. That width may be the method's error, since the crystal has stiff bonds, with phonons up to 3590 cm⁻¹, and where such bonds swing, as in a molecular ion, this method can overstate four-phonon scattering. Without four-phonon scattering, whose calculated rates are unsure once they are so high, the mean width would be 5.2%. The fitted force constants give no imaginary phonon.", "The solution itself came to 1.76 W/(m K), as a mean over directions. That and the figures below may be far off, and count as no values. In our tests, crystals that were too anharmonic mostly came out at 0.4 to 0.9 times their measured conductivities, but CuI at 4 times. The force constants were fitted to the forces in 118 randomly displaced supercells, with Born charges found by perturbation theory with r²SCAN.", "By direction, the solution came to 1.69 W/(m K) along a, 2.05 along b and 1.53 along c.", "The heat capacity is 2.12 MJ/(m³ K). In displacements as large as classical thermal motion's, the cubic forces are 29% of the harmonic ones. The strongest bonds set that figure, which says little of a loosely held atom. Over all the modes, most of which carry little heat, the phonons' widths are on average 13.2% of their frequencies, and would be 5.2% without four-phonon scattering. Four-phonon collisions make 38% of the scattering of those that carry the heat.", "Half of the heat is carried by phonons below 66 cm⁻¹, and nine tenths below 140, in a spectrum that reaches 3590 and whose widest gap runs from 1033 to 3523. Half is carried by free paths of over 3.8 nm, in modes that hold 2.3% of the heat capacity. Half is carried by phonons that are faster than 2.6 km/s, and half by those that live longer than 1.4 ps. These medians follow whichever modes still carry the heat, so more scattering can raise them.", "By frequency, in steps of 20 cm⁻¹ from zero, the shares of the heat are 4, 24, 17, 16, 14, 10, 6, 3, 1 and 2%, with 5% above 200. By branch, counted from the lowest at each wavevector, the first 6 carry 19, 25, 20, 6, 5 and 4%, and the other 30 together 21%.", "These are the 8 modes with the largest shares of the heat on this mesh of 819 wavevectors, each with its number of equivalent wavevectors, its frequency, speed and lifetime, and their joint share: branch 2 at q = (1/9, 0, 0), ×2, 21 cm⁻¹, 2.9 km/s, 38 ps, 3.2%; branch 2 at q = (0, 1/13, 1/7), ×4, 26 cm⁻¹, 3.0 km/s, 22 ps, 3.2%; branch 3 at q = (0, 1/13, 0), ×2, 32 cm⁻¹, 4.8 km/s, 11 ps, 2.5%; branch 1 at q = (0, 1/13, 0), ×2, 19 cm⁻¹, 3.0 km/s, 25 ps, 2.2%; branch 3 at q = (1/9, 1/13, 0), ×4, 47 cm⁻¹, 4.8 km/s, 5.4 ps, 2.1%; branch 3 at q = (0, 0, 1/7), ×2, 32 cm⁻¹, 5.1 km/s, 6.6 ps, 1.5%; branch 2 at q = (1/9, 1/13, −1/7), ×4, 31 cm⁻¹, 3.0 km/s, 8.9 ps, 1.3%; branch 3 at q = (1/9, 0, 0), ×2, 30 cm⁻¹, 4.2 km/s, 5.9 ps, 1.0%. The modes nearest Γ also stand for the longer waves that the mesh misses, so their shares, and those of the lowest frequencies, depend on the mesh. The four-phonon rates are sampled at random, so the lifetime and share of a mode that is scattered mostly that way can be far off.", "It would be 55% higher without four-phonon scattering, the same with one isotope of each element, and 1% lower by relaxation times, which treat every collision as resisting the flow. Tunnelling between modes gives 33% of it, or 0.59 W/(m K), which is left out of the shares of the heat above. Our own correction for the longest sound waves, which phono3py's mesh samples poorly, gives 7% of the conductivity. In grains of 100 nm, whose walls scatter every phonon, it is 1.62 W/(m K), or 92% as much. Of the heat in those grains, tunnelling aside, half is carried below 72 cm⁻¹ and nine tenths below 145, and the lowest three branches carry 60%. With the bulk crystal's tunnelling, the conductivity within such a grain is 1.55 W/(m K) along a, 1.87 along b and 1.45 along c. Tunnelling isn't calculated again for the mean values without four-phonon scattering, with one isotope of each element and in grains, but is held at 0.59 W/(m K).", "By the fitted force constants, the lowest optical mode at Γ is 68 cm⁻¹, moving the atoms mostly along c, with 55% of its kinetic energy on O and 45% on K; and the lowest mode of the waves that double the cell, at q = (1/2, 0, 0), is 23 cm⁻¹, moving the atoms mostly along c, with 53% of its kinetic energy on K and 47% on O. Under 40 cm⁻¹ the fit can be off by tens of cm⁻¹, and can hide a weak instability.", "At 300 K its phonons are strongly damped. Heat then also shifts their frequencies, which is left out, and can change the value by a third or more. The widths and the four-phonon share may be too high, and the conductivity too low, since the crystal has stiff bonds, with phonons up to 3590 cm⁻¹, and where such bonds swing, as in a molecular ion, this method can overstate four-phonon scattering. Hydrogen's zero-point motion is large, and its effect on the force constants is left out. In our test, r²SCAN gave LiH 1.5 times its measured conductivity, and NaH 3 times a pressed pellet's.", "In its harmonic spectrum, by frozen waves, a mode at Γ or on the zone's boundary is too soft, beside the calculation's noise, to be sure of its frequency or that it's real."]}, "run_times": {"this_property": ["Drawing of randomly displaced supercells: 2 s on 4 vCPUs (AMD EPYC).", "r²SCAN single point, 84 runs: from 8 s (36 atoms, 2×2×2 k-mesh) to 21 s (48 atoms, 2×2×2 k-mesh) on 4 vCPUs (AMD EPYC), summing to 21 min.", "r²SCAN single point, 38 runs: from 6 s (60 atoms, 6 k-points) to 14 s (60 atoms, 12 k-points) on 16 vCPUs (AMD EPYC), summing to 5.9 min.", "r²SCAN DFPT permittivity and Born charges with their ground state (12 atoms, 60 k-points, further k-points of its own for the field's response): 7 s on 16 vCPUs (AMD EPYC).", "phono3py and FourPhonon, phonon Boltzmann transport with three-phonon scattering and randomly sampled four-phonon processes, after a fit of force constants to given forces (12 atoms, 819 three-phonon q-points): 5.4 min on 16 vCPUs (AMD EPYC).", "Together these used 4.5 vCPU-hours."]}}